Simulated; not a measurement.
{"formula": "Sr2PdGe", "space_group": "Amm2", "property": "orbital make-up of the electronic states", "method": {"name": "r²SCAN, with Löwdin's projections of the states", "program": "our DFT code", "known_error": "In our tests on 61 crystals, our DFT code and VASP agreed within 0.05 eV on a centre and 1 point on a share nine times in ten, but another choice of orbitals often changes a share by 10 to 60% of itself, and typically moves a centre by 0.1 eV, or by 0.3 for an early metal's d and 0.7 for a metal's p."}, "notes": ["Our DFT code projects the states on free atoms' orbitals, made orthogonal by Löwdin's method, and our own script averages over energy, so counts and shares are approximate.", "A shell's centre is the mean energy of the middle 80% of its filled states, over all its element's atoms, and its marks are the means around their 10% and 90% points. Its count includes its share of the bonds, so a formally empty shell has one too.", "Energies are from the Fermi level, and states are counted down to −12 eV, or −17 for Ge 4s and Ge 4p. A shell may have gaps between its marks, so its centre is a mean and needn't be a level. Weight in a distant band can pull a mark far out, and the centre too.", "Densities of states are of both spins, and are converged to about 5%, except beside narrow peaks and in dips. Those at the Fermi level are averaged over about 0.1 eV, so beside a steep edge they take in its tail.", "The rest of the states lies in shells that aren't named, such as most elements' outer s, or in no orbital, as between the atoms. Most metals' empty p shells aren't projected on, so their neighbours' counts and shares take in part of that weight.", "The empty d shell of Sr is projected on for the shares, and not for the counts.", "The d shell of Sr is wide enough to take in part of the neighbours' states, so its weight at the Fermi level can be too high."], "values": {"filled_shells": {"Pd 4d": {"electrons_per_atom": 9.6, "centre_eV": -3.03, "lower_mark_eV": -3.7, "upper_mark_eV": -2.0}, "Ge 4s": {"electrons_per_atom": 1.7, "centre_eV": -8.24, "lower_mark_eV": -8.7, "upper_mark_eV": -4.4}, "Ge 4p": {"electrons_per_atom": 3.9, "centre_eV": -1.85, "lower_mark_eV": -3.8, "upper_mark_eV": -0.4}}, "states_at_the_fermi_level_per_eV_per_atom": 0.51, "mean_states_per_eV_per_atom_in_ranges_from_the_fermi_level": {"−1.5 to 0 eV": 0.58, "−0.3 to 0 eV": 0.49, "0 to 0.3 eV": 0.52, "0 to 1.5 eV": 0.58}, "shares_at_the_fermi_level_percent": {"Sr 4d": 43, "Ge 4p": 29, "Pd 4d": 11, "the rest": 17}, "states_at_the_fermi_level_per_eV_per_atom_of_its_element": {"Sr 4d": 0.44, "Pd 4d": 0.22, "Ge 4s": 0.008, "Ge 4p": 0.6}}, "structure": {"cell": {"a": 4.588, "b": 4.791, "c": 10.555}, "sites": [["Sr", "2a", 0, 0, 0], ["Sr", "2b", 0.5, 0, 0.289], ["Pd", "2a", 0, 0, 0.6935], ["Ge", "2b", 0.5, 0, 0.5968]], "relaxed_in": "r²SCAN", "starting_structure": "a calculated one from the Alexandria database"}, "ground_state": {"method": "r²SCAN", "program": "our DFT code", "energy_above_hull_meV_per_atom": 50, "magnetic_order": "none"}, "notes_on_the_results": {"notes": ["Within 1.5 eV of the Fermi level the density of states, per eV and atom and averaged over about 0.1 eV, is highest (0.86) at the upper end of that range. Within 1.5 eV of the Fermi level it is lowest (0.43) at +0.55 eV."]}, "run_times": {"this_property": ["Our DFT code, r²SCAN single point with density of states, 2 runs (4 atoms, 8×8×8 k-mesh, 3,150-point k-mesh for the density of states): 21 to 22 s each on 16 vCPUs (AMD EPYC).", "Of these, the runs added for the analysis of the shells (methods run: r²SCAN) used 5.6 vCPU-minutes.", "Of these, the runs added for the analysis of the Fermi level (methods run: r²SCAN) used 5.9 vCPU-minutes.", "A calculation may also rest on runs that weren't added for it."]}}